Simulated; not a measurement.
{"formula": "Ce4O4S3", "space_group": "Pbam", "property": "a calculation that gave no result", "of": {"calculation": "small strains"}, "method": {"name": "small strains, for the crystal as relaxed in r²SCAN", "program": "The DFT code for the ground state"}, "notes": ["The remaining notes are on the crystal's structure and ground state.", "r²SCAN leaves the 4f electron of trivalent Ce at the Fermi level, which can make an insulator a metal. A partly filled 4f shell has several states in r²SCAN, and a calculation can end in one that is up to 0.1 eV per atom above the lowest.", "Without a U, r²SCAN can turn an insulating oxide or halide with moments into a metal.", "r²SCAN can give a metal moments that are too large, or that the real one lacks, and can choose the wrong order."], "caution": "The crystal's structure or ground state is in some doubt; see the notes after the results.", "structure": {"cell": {"a": 6.852, "b": 14.755, "c": 3.953}, "sites": [["Ce", "4g", 0.2084, 0.3418, 0], ["Ce", "4h", 0.2171, 0.5773, 0.5], ["O", "4g", 0.1188, 0.6221, 0], ["O", "4h", 0.1397, 0.4289, 0.5], ["S", "2a", 0, 0, 0], ["S", "4h", 0.0058, 0.2201, 0.5]], "relaxed_in": "r²SCAN", "starting_structure": "a measured one from the Crystallography Open Database"}, "ground_state": {"method": "r²SCAN", "program": "dft", "energy_above_hull_meV_per_atom": 0, "magnetic_order": "ferrimagnetic", "kind_of_order_is_decided_in_this_method": false}, "notes_on_the_results": {"notes": ["A strained cell's electrons did not reach self-consistency.", "The remaining notes are on the crystal's structure and ground state.", "The magnetic order is undecided, since the lowest states are too close to rank with confidence."]}, "run_times": {"this_calculation": ["r²SCAN relaxation in a fixed cell for the elastic constants, with its SCF unconverged, 13 runs (22 atoms, 720 k-points, spin-polarised): 30 min to 1.9 h each on 16 vCPUs (AMD EPYC), summing to 12 h."]}}